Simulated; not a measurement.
{"formula": "LaPdGeSi", "space_group": "Cmcm", "property": "electric field gradients and quadrupole couplings", "method": {"name": "r²SCAN", "program": "our DFT code", "known_error": "In our tests on 74 crystals, 83 quadrupole couplings of various elements lay typically 10% from the measured ones, and within 25% four times in five, though small ones can be far off."}, "notes": ["The gradients are for atoms at rest. Vzz is the tensor's principal value of largest size. A coupling is the size of eQVzz/h, for the isotope's tabulated quadrupole moment Q (Stone, IAEA, INDC(NDS)-0833, 2021).", "The gradient at Pd is what is left of large parts that cancel. In our repeats of gradients over 0.3 × 10²¹ V/m² that passed our other checks, our DFT code's and VASP's sizes differed by over a quarter at 3 of 36 sites of Pd and 12 of 55 of Pt."], "caution": "Some of these results are doubtful; see the notes after them.", "values": {"sites": {"La": {"Vzz_1e21_V_per_m2": 2.81, "asymmetry": 0.87, "Vzz_axis": "along b (towards a neighbouring Pd)", "isotope": "139La", "quadrupole_coupling_size_MHz": 14.0, "highest_NQR_line_MHz": 2.76}, "Pd": {"Vzz_1e21_V_per_m2": 1.16, "asymmetry": 0.3, "isotope": "105Pd", "quadrupole_coupling_size_MHz": 18.6, "highest_NQR_line_MHz": 5.48}, "Ge": {"Vzz_1e21_V_per_m2": 8.27, "asymmetry": 0.55, "isotope": "73Ge", "quadrupole_coupling_size_MHz": 39.2, "highest_NQR_line_MHz": 6.37}, "Si": {"Vzz_1e21_V_per_m2": -4.1, "asymmetry": 0.18}}}, "structure": {"cell": {"a": 4.342, "b": 17.382, "c": 4.314}, "sites": [["La", "4c", 0, 0.1079, 0.25], ["Pd", "4c", 0, 0.3157, 0.25], ["Ge", "4c", 0, 0.4609, 0.25], ["Si", "4c", 0, 0.7497, 0.25]], "relaxed_in": "r²SCAN", "starting_structure": "a guess, made by putting other elements into another crystal's structure, and relaxing or resizing it with learned potentials"}, "ground_state": {"method": "r²SCAN", "program": "our DFT code", "energy_above_hull_meV_per_atom": 0, "magnetic_order": "none"}, "notes_on_the_results": {"notes": ["At Pd, Ge and Si, a coarser mesh of k-points may change the gradient by up to a quarter, or by 0.04 × 10²¹ V/m² where it is small.", "Where the asymmetry is near 1, Vzz's sign and axis say little.", "The remaining notes are on the crystal's structure and ground state.", "The crystal's relaxation began in space group P2_1/m with 8 atoms in the primitive cell, and ended within 0.03 Å of the higher symmetry of space group Cmcm."]}, "run_times": {"this_property": ["Our DFT code, r²SCAN single point with electric field gradients, 2 runs (8 atoms): 20 s (1,152 k-points) and 36 s (2,508 k-points) on 16 vCPUs (AMD EPYC)."]}}